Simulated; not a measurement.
{"formula": "Rb2Li2CeSe4", "space_group": "C2/m", "property": "relaxed structure and formation energy", "method": {"name": "r²SCAN+rVV10", "program": "dft", "known_error": "On compounds with a large volume per atom in our tests, it missed measured formation enthalpies by 0.06 eV per atom and volumes by 1.7% on average. Its competing phases and elements may have used any of our builds. Put on one zero, their energies agreed within 0.13 meV per atom in nine of ten, but about one magnetic run in fifty ended in another state."}, "notes": ["A learned potential took the relaxation's first steps, and DFT finished it. No distortion of lower symmetry was looked for, except any that an order of spins or orbitals brings, so the crystal may be unstable against one.", "The hull is built from a list of measured and predicted phases of these elements, in the same method. Most of those were relaxed by a learned potential and then loosely by DFT, which in a few left the potential's cell as it was.", "A label such as Se1 counts that element's sites, in the structure's order.", "The formation energy is relative to bcc Rb, bcc Li, fcc Ce and trigonal Se.", "Our list of phases has no other structure of this formula, so none was compared.", "r²SCAN leaves the 4f electron of trivalent Ce at the Fermi level, which can make an insulator a metal. A partly filled 4f shell has several states in r²SCAN, and a calculation can end in one that is up to 0.1 eV per atom above the lowest."], "caution": "Some of these results are doubtful; see the notes after them.", "values": {"formation_energy_eV_per_atom": -1.641, "energy_above_hull_meV_per_atom": 0, "cohesive_energy_eV_per_atom": 3.87, "band_gap_eV": 1.08, "gap_is_direct": true, "least_direct_gap_eV": 1.08, "density_g_per_cm3": 4.31, "volume_Å3_per_atom": 27.43, "magnetic_order": "none", "dimensions_of_bonding": 3, "is_polar": false, "nearest_neighbours_Å": {"Li–Se": 2.53, "Ce–Se": 2.85, "Rb–Se": 3.49}, "neighbours": {"Rb": "7 Se at 3.49 to 3.60 Å", "Li": "4 Se (2 at 2.53, 1 at 2.56 and 1 at 2.60 Å) [LiSe₄ tetrahedron, angles 104 to 116°]", "Ce": "6 Se (2 at 2.85 and 4 at 2.88 Å) [CeSe₆ octahedron, angles 84 to 96°]", "Se1": "3 Li (2 at 2.53 and 1 at 2.60 Å), 1 Ce at 2.85 Å and 3 Rb (2 at 3.49 and 1 at 3.52 Å)", "Se2": "1 Li at 2.56 Å, 2 Ce at 2.88 Å and 4 Rb (2 at 3.58 and 2 at 3.60 Å)"}, "shortest_distances_of_other_pairs_Å": {"Li–Li": 2.98, "Li–Ce": 3.56, "Rb–Li": 3.69}, "lowest_mixture_of_other_formulas": [{"formula": "RbCeSe2", "space_group": "R-3m", "share_of_atoms": 0.444, "formation_energy_eV_per_atom": -2.017, "structure_is_from": "the Materials Project"}, {"formula": "Li2Se", "space_group": "Fm-3m", "share_of_atoms": 0.333, "formation_energy_eV_per_atom": -1.42, "structure_is_from": "the Materials Project"}, {"formula": "Rb2Se2", "space_group": "Pbam", "share_of_atoms": 0.222, "formation_energy_eV_per_atom": -1.117, "structure_is_by_analogy": true}], "energy_above_that_mixture_meV_per_atom": -23}, "structure": {"cell": {"a": 15.489, "b": 4.296, "c": 7.879, "beta": 109.68}, "sites": [["Rb", "4i", 0.1378, 0, 0.5634], ["Li", "4i", 0.3185, 0, 0.0115], ["Ce", "2a", 0, 0, 0], ["Se", "4i", 0.1944, 0, 0.1661], ["Se", "4i", 0.4834, 0, 0.2312]], "relaxed_in": "r²SCAN+rVV10", "before_relaxation": {"source": "a calculated one from the Alexandria database", "space_group": "C2/m", "cell": {"a": 15.687, "b": 4.357, "c": 8.002, "beta": 109.57}, "sites": [["Rb", "4i", 0.1387, 0, 0.5657], ["Li", "4i", 0.3194, 0, 0.0115], ["Ce", "2a", 0, 0, 0], ["Se", "4i", 0.1934, 0, 0.1625], ["Se", "4i", 0.4841, 0, 0.2278]]}}, "notes_on_the_results": {"notes": ["Through its 4 Se, Li shares edges with 2 Li and 2 Ce, and corners with 2 Li (Li–Se–Li 116°) and 1 Ce. Through its 6 Se, Ce shares edges with 4 Li and 2 Ce, and corners with 2 Li. That count leaves out Rb.", "The relaxed crystal is itself among the listed phases, one from Alexandria.", "No moments survive from a start with parallel spins.", "The band gap is direct, at the zone-boundary point k = (1, 0, −0.5). The conduction bands are as low at Γ, to within 0.01 eV. Here k is in the reciprocal axes of the conventional cell.", "At its size, the gap in r²SCAN+rVV10 is typically 20 to 40% too narrow, by our tests, and can be under half the real one.", "Its Ce comes out tetravalent, with no moment, which is doubtful in a compound without N, O, F or Cl: in our tests Ce was trivalent in all 30 such compounds that had a gap and a measured structure, though most of their formulas ask for that. So the real crystal, if it exists, may have moments on Ce, and then a narrower gap or none, whatever the method's usual error."]}, "run_times": {"relaxation_and_ground_state": ["The learned potential PET-MAD, first guess at the structure, which DFT may not use (9 atoms): 16 s on 4 vCPUs (AMD EPYC).", "r²SCAN+rVV10 single point, 2 runs (9 atoms): 14 s (160 k-points) and 22 s (36 k-points, spin-polarised) on 4 vCPUs.", "r²SCAN+rVV10 relaxation (9 atoms, 36 k-points, 5 steps): 16 s on 4 vCPUs (Intel Xeon).", "r²SCAN+rVV10 single point with band energies (9 atoms, 36 k-points, bands at 88 k-points): 10 s on 16 vCPUs (AMD EPYC).", "r²SCAN+rVV10 single point with band energies (9 atoms, 36 k-points, bands at 17 k-points): 9 s on 4 vCPUs (AMD EPYC).", "Together these used 7.8 vCPU-minutes."]}}